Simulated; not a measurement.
{"series": "Light impurities in Ir, between the sites", "what_changes": "the guest", "about": "These values are gathered from the members' own records, and the series may have further members that aren't given here. A pair of members is compared in the methods that have both. The methods disagree on it if two put it in opposite orders, each by more than any stated margin, and it's otherwise too close to tell if one is within that margin. Signs are counted likewise. A percentage is null where the mean size is within the margin. Agreement between methods doesn't show that they're right.", "quantities": [{"quantity": "the static solution energy from the guest's element, in eV", "methods_and_checks": [{"for": ["H"], "about": "Calculated in VASP, in an ideal crystal, at r²SCAN's structures, which began from learned potentials' searches. The other methods are single points. A check against measurements of hydrogen in metals met our marks for the heats of solution, solubilities and vacancies' binding or dissociation energies."}, {"for": ["He"], "about": "Calculated in VASP, in an ideal crystal, at r²SCAN's structures, which began from learned potentials' searches. The other methods are single points. A check against measurements of helium in metals had too few cases for a verdict."}, {"for": ["B", "C", "N", "O"], "about": "Calculated in VASP, in an ideal crystal, at r²SCAN's structures, which began from learned potentials' searches. The other methods are single points. A check against measurements of B, C, N or O in metals missed our marks for the heats of solution."}, {"for": ["F", "P", "S", "Cl", "Ar", "Br", "I"], "about": "Calculated in VASP, in an ideal crystal, at r²SCAN's structures, which began from learned potentials' searches. The other methods are single points. We found no sound measurement for this sort of guest and host, so these values are unchecked."}], "members": [{"member": "H", "note": "The guest's element is taken as H₂ gas.", "r²SCAN": 1.06, "r²SCAN+rVV10": 1.04, "PBEsol": 0.85, "RPBE": 1.12}, {"member": "He", "note": "The guest's element is taken as He gas.", "r²SCAN": 6.65, "r²SCAN+rVV10": 6.69, "PBEsol": 6.53, "RPBE": 6.62}, {"member": "B", "note": "The guest's element is taken as α-rhombohedral B.", "r²SCAN": 0.94, "r²SCAN+rVV10": 1.0, "PBEsol": 1.06, "RPBE": 0.79}, {"member": "C", "note": "The guest's element is taken as diamond, which is not its standard state.", "r²SCAN": 2.76, "r²SCAN+rVV10": 2.82, "PBEsol": 2.73, "RPBE": 2.46}, {"member": "N", "note": "The guest's element is taken as N₂ gas.", "r²SCAN": 2.95, "r²SCAN+rVV10": 2.9, "PBEsol": 2.85, "RPBE": 3.15}, {"member": "O", "note": "The guest's element is taken as O₂ gas.", "r²SCAN": 2.23, "r²SCAN+rVV10": 2.2, "PBEsol": 2.39, "RPBE": 2.59}, {"member": "F", "note": "The guest's element is taken as F₂ gas.", "r²SCAN": 4.06, "r²SCAN+rVV10": 4.08, "PBEsol": 4.61, "RPBE": 4.5}, {"member": "P", "note": "The guest's element is taken as P₂ gas, which is not its standard state. Its own record lists a doubt.", "r²SCAN": 2.32, "r²SCAN+rVV10": 2.27, "PBEsol": 2.36, "RPBE": 2.36}, {"member": "S", "note": "The guest's element is taken as S₂ gas, which is not its standard state. Its own record lists a doubt.", "r²SCAN": 4.44, "r²SCAN+rVV10": 4.37, "PBEsol": 4.21, "RPBE": 4.33}, {"member": "Cl", "note": "The guest's element is taken as Cl₂ gas. Its own record lists a doubt.", "r²SCAN": 8.26, "r²SCAN+rVV10": 8.23, "PBEsol": 8.25, "RPBE": 8.24}, {"member": "Ar", "note": "The guest's element is taken as Ar gas. Its own record lists a doubt.", "r²SCAN": 15.71, "r²SCAN+rVV10": 15.7, "PBEsol": 15.5, "RPBE": 15.58}, {"member": "Br", "note": "The guest's element is taken as Br₂ gas, which is not its standard state. Its own record lists a doubt.", "r²SCAN": 11.02, "r²SCAN+rVV10": 11.02, "PBEsol": 10.96, "RPBE": 10.74}, {"member": "I", "note": "The guest's element is taken as I₂ gas, which is not its standard state. Its own record lists a doubt.", "r²SCAN": 12.73, "r²SCAN+rVV10": 12.72, "PBEsol": 12.63, "RPBE": 12.2}], "agreement": {"margin": 0.03, "all methods": {"on_each_member's_sign": {"agree": 13, "disagree": 0}, "on_each_pair's_order": {"agree": 74, "disagree": 4}}, "r²SCAN+rVV10 against r²SCAN": {"on_each_member's_sign": {"agree": 13, "disagree": 0}, "on_each_pair's_order": {"agree": 78, "disagree": 0}, "mean_difference": -0.00692, "mean_absolute_difference_as_percent_of_the_mean_size": 0.6, "mean_absolute_difference_in_changes_between_members_as_percent_of_their_mean_size": 0.9}, "PBEsol against r²SCAN": {"on_each_member's_sign": {"agree": 13, "disagree": 0}, "on_each_pair's_order": {"agree": 75, "disagree": 2, "too_close_to_tell": 1}, "mean_difference": -0.0154, "mean_absolute_difference_as_percent_of_the_mean_size": 2.6, "mean_absolute_difference_in_changes_between_members_as_percent_of_their_mean_size": 4.1}, "RPBE against r²SCAN": {"on_each_member's_sign": {"agree": 13, "disagree": 0}, "on_each_pair's_order": {"agree": 75, "disagree": 3}, "mean_difference": -0.0346, "mean_absolute_difference_as_percent_of_the_mean_size": 3.5, "mean_absolute_difference_in_changes_between_members_as_percent_of_their_mean_size": 5.8}}}, {"quantity": "the static migration barrier in the easiest direction, in eV", "methods_and_checks": [{"for": ["H"], "about": "Calculated in VASP, in an ideal crystal, at r²SCAN's structures, which began from learned potentials' searches. The other methods are single points. A check against measurements of hydrogen in metals missed our marks for the activation energies."}, {"for": ["He", "F", "P", "S", "Cl", "Ar", "Br", "I"], "about": "Calculated in VASP, in an ideal crystal, at r²SCAN's structures, which began from learned potentials' searches. The other methods are single points. We found no sound measurement for this sort of guest and host, so these values are unchecked."}, {"for": ["B", "C", "N", "O"], "about": "Calculated in VASP, in an ideal crystal, at r²SCAN's structures, which began from learned potentials' searches. The other methods are single points. A check against measurements of B, C, N or O in metals missed our marks for the diffusivities."}], "members": [{"member": "H", "r²SCAN": 0.32, "r²SCAN+rVV10": 0.34, "PBEsol": 0.45, "RPBE": 0.33}, {"member": "He", "note": "With vacancies in equilibrium, r²SCAN has only about 10^-25 of the guests as interstitials at 400 °C.", "r²SCAN": 0.17, "r²SCAN+rVV10": 0.18, "PBEsol": 0.2, "RPBE": 0.16}, {"member": "B", "r²SCAN": 2.37, "r²SCAN+rVV10": 2.41, "PBEsol": 2.43, "RPBE": 2.22}, {"member": "C", "r²SCAN": 1.55, "r²SCAN+rVV10": 1.58, "PBEsol": 1.69, "RPBE": 1.5}, {"member": "N", "r²SCAN": 2.27, "r²SCAN+rVV10": 2.28, "PBEsol": 2.17, "RPBE": 2.07}, {"member": "O", "note": "With vacancies in equilibrium, r²SCAN has only about 10^-4 of the guests as interstitials at 400 °C.", "r²SCAN": 2.54, "r²SCAN+rVV10": 2.55, "PBEsol": 2.36, "RPBE": 2.22}, {"member": "F", "note": "With vacancies in equilibrium, r²SCAN has only about 10^-19 of the guests as interstitials at 400 °C.", "r²SCAN": 1.58, "r²SCAN+rVV10": 1.57, "PBEsol": 1.27, "RPBE": 1.26}, {"member": "P", "note": "With vacancies in equilibrium, r²SCAN has only about 10^-17 of the guests as interstitials at 400 °C. Its own record lists a doubt.", "r²SCAN": 2.28, "r²SCAN+rVV10": 2.31, "PBEsol": 2.3, "RPBE": 2.14}, {"member": "S", "note": "With vacancies in equilibrium, r²SCAN has only about 10^-21 of the guests as interstitials at 400 °C. Its own record lists a doubt.", "r²SCAN": 1.88, "r²SCAN+rVV10": 1.91, "PBEsol": 1.99, "RPBE": 1.83}, {"member": "Cl", "note": "With vacancies in equilibrium, r²SCAN has only about 10^-31 of the guests as interstitials at 400 °C. Its own record lists a doubt.", "r²SCAN": 2.1, "r²SCAN+rVV10": 2.11, "PBEsol": 1.99, "RPBE": 1.9}, {"member": "Ar", "note": "With vacancies in equilibrium, r²SCAN has only about 10^-54 of the guests as interstitials at 400 °C. Its own record lists a doubt.", "r²SCAN": 1.12, "r²SCAN+rVV10": 1.18, "PBEsol": 0.98, "RPBE": 0.83}, {"member": "Br", "note": "With vacancies in equilibrium, r²SCAN has only about 10^-48 of the guests as interstitials at 400 °C. Its own record lists a doubt.", "r²SCAN": 1.34, "r²SCAN+rVV10": 1.37, "PBEsol": 1.28, "RPBE": 1.17}, {"member": "I", "note": "With vacancies in equilibrium, r²SCAN has only about 10^-60 of the guests as interstitials at 400 °C. Its own record lists a doubt.", "r²SCAN": 1.71, "r²SCAN+rVV10": 1.74, "PBEsol": 1.74, "RPBE": 1.56}], "agreement": {"margin": 0.03, "all methods": {"on_each_member's_sign": {"agree": 13, "disagree": 0}, "on_each_pair's_order": {"agree": 73, "disagree": 1, "too_close_to_tell": 4}}, "r²SCAN+rVV10 against r²SCAN": {"on_each_member's_sign": {"agree": 13, "disagree": 0}, "on_each_pair's_order": {"agree": 76, "disagree": 0, "too_close_to_tell": 2}, "mean_difference": 0.0231, "mean_absolute_difference_as_percent_of_the_mean_size": 1.5, "mean_absolute_difference_in_changes_between_members_as_percent_of_their_mean_size": 2.3}, "PBEsol against r²SCAN": {"on_each_member's_sign": {"agree": 13, "disagree": 0}, "on_each_pair's_order": {"agree": 73, "disagree": 1, "too_close_to_tell": 4}, "mean_difference": -0.0292, "mean_absolute_difference_as_percent_of_the_mean_size": 6.7, "mean_absolute_difference_in_changes_between_members_as_percent_of_their_mean_size": 18.3}, "RPBE against r²SCAN": {"on_each_member's_sign": {"agree": 13, "disagree": 0}, "on_each_pair's_order": {"agree": 75, "disagree": 0, "too_close_to_tell": 3}, "mean_difference": -0.157, "mean_absolute_difference_as_percent_of_the_mean_size": 9.7, "mean_absolute_difference_in_changes_between_members_as_percent_of_their_mean_size": 15.3}}}, {"quantity": "log₁₀ of a lone interstitial's diffusivity in m²/s, in the fastest direction at 400 °C, by transition-state theory with the guest's own vibrations", "methods_and_checks": [{"for": ["H"], "about": "Calculated in VASP, in an ideal crystal, at r²SCAN's structures, which began from learned potentials' searches. The other methods are single points. A check against measurements of hydrogen in metals missed our marks for the activation energies."}, {"for": ["He", "F", "P", "S", "Cl", "Ar", "Br", "I"], "about": "Calculated in VASP, in an ideal crystal, at r²SCAN's structures, which began from learned potentials' searches. The other methods are single points. We found no sound measurement for this sort of guest and host, so these values are unchecked."}, {"for": ["B", "C", "N", "O"], "about": "Calculated in VASP, in an ideal crystal, at r²SCAN's structures, which began from learned potentials' searches. The other methods are single points. A check against measurements of B, C, N or O in metals missed our marks for the diffusivities."}], "members": [{"member": "H", "r²SCAN": -9.9, "r²SCAN+rVV10": -10.1, "PBEsol": -10.9}, {"member": "He", "note": "With vacancies in equilibrium, r²SCAN has only about 10^-25 of the guests as interstitials at 400 °C.", "r²SCAN": -8.5, "r²SCAN+rVV10": -8.6, "PBEsol": -8.7, "RPBE": -8.4}, {"member": "B", "r²SCAN": -23.7, "r²SCAN+rVV10": -24.0, "PBEsol": -24.1, "RPBE": -22.6}, {"member": "C", "r²SCAN": -17.8, "r²SCAN+rVV10": -18.0, "PBEsol": -18.9, "RPBE": -17.4}, {"member": "N", "r²SCAN": -23.1, "r²SCAN+rVV10": -23.1, "PBEsol": -22.3, "RPBE": -21.6}, {"member": "O", "note": "With vacancies in equilibrium, r²SCAN has only about 10^-4 of the guests as interstitials at 400 °C.", "r²SCAN": -25.0, "r²SCAN+rVV10": -25.1, "PBEsol": -23.7, "RPBE": -22.6}, {"member": "F", "note": "With vacancies in equilibrium, r²SCAN has only about 10^-19 of the guests as interstitials at 400 °C.", "r²SCAN": -17.8, "r²SCAN+rVV10": -17.7, "PBEsol": -15.4, "RPBE": -15.4}, {"member": "P", "note": "With vacancies in equilibrium, r²SCAN has only about 10^-17 of the guests as interstitials at 400 °C. Its own record lists a doubt.", "r²SCAN": -23.2, "r²SCAN+rVV10": -23.4, "PBEsol": -23.3, "RPBE": -22.1}, {"member": "S", "note": "With vacancies in equilibrium, r²SCAN has only about 10^-21 of the guests as interstitials at 400 °C. Its own record lists a doubt.", "r²SCAN": -20.3, "r²SCAN+rVV10": -20.5, "PBEsol": -21.1, "RPBE": -19.9}, {"member": "Cl", "note": "With vacancies in equilibrium, r²SCAN has only about 10^-31 of the guests as interstitials at 400 °C. Its own record lists a doubt.", "r²SCAN": -22.0, "r²SCAN+rVV10": -22.1, "PBEsol": -21.1, "RPBE": -20.5}, {"member": "Ar", "note": "With vacancies in equilibrium, r²SCAN has only about 10^-54 of the guests as interstitials at 400 °C. Its own record lists a doubt.", "r²SCAN": -14.5, "r²SCAN+rVV10": -14.9, "PBEsol": -13.5, "RPBE": -12.3}, {"member": "Br", "note": "With vacancies in equilibrium, r²SCAN has only about 10^-48 of the guests as interstitials at 400 °C. Its own record lists a doubt.", "r²SCAN": -15.9, "r²SCAN+rVV10": -16.1, "PBEsol": -15.4, "RPBE": -14.6}, {"member": "I", "note": "With vacancies in equilibrium, r²SCAN has only about 10^-60 of the guests as interstitials at 400 °C. Its own record lists a doubt.", "r²SCAN": -18.6, "r²SCAN+rVV10": -18.8, "PBEsol": -18.8, "RPBE": -17.5}]}]}